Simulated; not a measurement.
{"formula": "GdOs2CP", "space_group": "Cmcm", "property": "Mössbauer parameters", "of": {"nucleus": "189Os"}, "method": {"name": "r²SCAN", "program": "dft", "known_error": "These runs use the DFT code's usual PAW data, as the ground state did."}, "notes": ["The parameters are for atoms at rest. Velocities are for the γ ray of 36.2 keV. The coupling is eQVzz, for the ground level's tabulated quadrupole moment Q of +860 mb (Stone, IAEA, INDC(NDS)-0833, 2021).", "The hyperfine field rests on the calculated magnetic order, leaves out its orbital and dipolar parts, which can be as large, and isn't given as a value. It has hardly been tested at this nucleus, and may be several times off.", "The isomer shift is against a source of ¹⁸⁹Ir, from the density at the nucleus by a straight line that is fitted to the measured shifts of 5 sites. So few sites, none of them in an alloy, make the known error itself unsure, and three of them are complex ions, which we calculated in salts of our own choice. We haven't compared this nucleus's calculated couplings with measured ones.", "Spin–orbit coupling is left out, which can move the gradients at and beside Gd and Os. In our tests it moved some heavy elements' by next to nothing, and Bi's in Bi₂Se₃ by over half.", "The gradients are those of the magnetic state, whose order, uneven filling of the orbitals or slight distortion can give a site a gradient or an asymmetry that the structure's symmetry forbids.", "The remaining notes are on the crystal's structure and ground state.", "r²SCAN can choose the wrong magnetic order in a metal."], "structure": {"cell": {"a": 3.844, "b": 11.034, "c": 7.037}, "sites": [["Gd", "4c", 0, 0.4552, 0.25], ["Os", "8f", 0, 0.1667, 0.0532], ["C", "4a", 0, 0, 0], ["P", "4c", 0, 0.7303, 0.25]], "relaxed_in": "r²SCAN", "starting_structure": "a calculated one from the Open Quantum Materials Database"}, "values": {"sites": {"Os": {"isomer_shift_mm_per_s": 0.11, "quadrupole_coupling_mm_per_s": -5.64, "Vzz_1e21_V_per_m2": -7.93, "asymmetry": 0.38, "Vzz_axis": "at 61° to its shortest bond (to C)", "contact_hyperfine_field_T": null}}}, "ground_state": {"method": "r²SCAN", "program": "dft", "energy_above_hull_meV_per_atom": 152, "magnetic_order": "antiferromagnetic"}, "notes_on_the_results": {"notes": ["At Os the calculation gives a contact hyperfine field of size 1.3 T.", "By Löwdin's projections in the DFT code, Os's d orbitals hold 7.03 electrons, and dxy + dx²−y² − (dxz + dyz)/2 − dz² is 0.00, with z along the axis of Vzz. These counts move charge from anions to cations, so they compare only between sites with like neighbours, and to about 0.03 electron. A positive imbalance makes Vzz more positive, but uneven p orbitals, which aren't counted, often outweigh it."]}, "run_times": {"this_property": ["r²SCAN single point with electric field gradients (10 atoms, 2,688 k-points, spin-polarised): 4.5 min on 16 vCPUs (Intel Xeon).", "r²SCAN single point with electric field gradients on a coarser k-mesh as a check (10 atoms, 1,344 k-points, spin-polarised): 1.9 min on 16 vCPUs (Intel Xeon).", "r²SCAN single point (10 atoms, 600 k-points, spin-polarised): 39 s on 16 vCPUs (AMD EPYC).", "Together these used 1.9 vCPU-hours."]}}